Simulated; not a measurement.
{"material": "P2₁/m Ta₂Se₃(10-1) on Fm-3m Co₂MnSi(110)", "family": "joints between two conductors", "design": {"substrate": "Co2MnSi", "film": "Ta2Se3", "fit": 1}, "method": "One abrupt interface between two stoichiometric slabs in vacuum, at 0 K, with the film strained to the substrate. Each crystal was relaxed beforehand in r²SCAN+rVV10 in VASP. The learned potential PET-MAD ranked its faces and endings, and with D3 chose the arrangement, and but for a ferromagnet set the film's thinning and inner displacements and each slab's far face, which DFT holds as they are. r²SCAN+rVV10 in our DFT code (PAW, 480 eV, dipole correction) relaxed up to 6 Å on each side of the interface, and the same atoms of each slab alone, for up to three pairs of endings. The values are those of the pair with the highest work of separation less what its two cuts cost in the potential.", "check_against_measurements": {"summary": "The works were compared with published values for 30 pairs. The 6 pairs of solid elements, whose values rest on estimated surface energies, were 0.27 J/m² off (root mean square), but the 24 of a metal on a carbide, nitride or boride, mostly measured as liquid drops and then raised by 28% (the median by which the solid metals' calculated surface energies exceed their liquids' measured surface tensions), were 1.3 J/m² too high on average, and their differences hardly beat predicting none (1.15 against 1.26 J/m²). The work functions of 41 faces, nearly all of elements, were 0.31 eV off, and 0.11 eV too low on average. Works between other compounds, and the distance, are unchecked. About a fifth of the library was added after this comparison: most of its magnets, ordered alloys and semimetals, every crystal of over 24 atoms, and those with Pr, Nd or a noble gas.", "properties": {"work of separation": {"bar": "missed, with an error in a change of 1.18 J/m², against a bar of 0.45 and 1.44 for predicting no change", "least_change_taken_as_resolved": "1.45 J/m²"}, "contact potential": {"bar": "missed, with an error in a change of 0.41 eV, against a bar of 0.30 and 0.82 for predicting no change", "least_change_taken_as_resolved": "0.45 eV"}}}, "warnings": ["Nothing tests whether the two crystals would react, or whether this interface could be grown. Other faces, endings or oxygen contents can give very different values."], "substrate": {"formula": "Co2MnSi", "space_group": "Fm-3m", "lattice_lengths_A": [5.573, 5.573, 5.573], "face": "(110)", "cells_in_the_ending": 1, "outer_planes_before_relaxing": "Co₂MnSi, Co₂MnSi at 2.0 Å", "bare_work_function_eV": 4.79}, "film": {"formula": "Ta2Se3", "space_group": "P2_1/m", "lattice_lengths_A": [6.552, 3.415, 9.216], "face": "(10-1)", "cells_in_the_ending": 1, "outer_planes_before_relaxing": "Se₂, Se at 0.5 Å, Ta at 0.8 Å, Ta₂ at 1.8 Å", "bare_work_function_eV": 4.62}, "fit": "2 cells of Ta₂Se₃(10-1) on 3 of Co₂MnSi(110), with [010] along [1-1-2], in 65.9 Å² and 112 atoms; the film is strained by −0.1% and −2.6% in the plane and +1.4% along its normal", "values": {"work_of_separation_J_per_m2": 1.27, "shortest_distance_across_A": 2.38, "contact_potential_eV": -0.17}, "standard_errors": {}, "definitions": {"work_of_separation_J_per_m2": "The energy to part the interface into two relaxed slabs, with the film still strained.", "shortest_distance_across_A": "The shortest distance between an atom of the substrate and one of the film.", "contact_potential_eV": "The film's work function less the substrate's, on the bare faces that join."}, "search": ["the learned potential PET-MAD, with D3's dispersion, relaxed 32 placings, and has a work of separation of 1.19 J/m² for this one", "Co₂MnSi ends, before relaxing and in one cell of its face, in Co₂MnSi, Co₂MnSi at 2.0 Å", "Ta₂Se₃ ends, before relaxing and in one cell of its face, in Se₂, Se at 0.5 Å, Ta at 0.8 Å, Ta₂ at 1.8 Å", "the potential has no spin, and was given Ni in place of Co", "in the search, ferromagnetic Co₂MnSi kept its bulk's structure throughout"], "other_endings": [], "bonding": "shortest distance across 2.38 Å (Se–Co, the film's atom first); contacts within 1.17 times their covalent radii and 0.7 Å of both atoms' shortest: Se–Co 7.6 per nm² at 2.38–2.64 Å, Se–Mn 6.1 per nm² at 2.51–2.99 Å, Ta–Co 3.0 per nm² at 2.98–3.19 Å, Ta–Mn 1.5 per nm² at 3.26 Å", "structure": {"cell_A": [[3.941, 5.573, 0.0], [-7.881, 5.573, 0.0], [0.0, 0.0, 35.84]], "symbols": "Co Co Mn Si Co Co Mn Si Co Co Mn Si Co Co Mn Si Co Co Mn Si Co Co Mn Si Co Co Mn Si Co Co Mn Si Co Co Mn Si Co Co Mn Si Co Co Mn Si Co Co Mn Si Co Co Mn Si Co Co Mn Si Co Co Mn Si Co Co Mn Si Co Co Mn Si Co Co Mn Si Se Se Se Ta Ta Ta Ta Se Se Se Se Se Se Ta Ta Ta Ta Se Se Se Se Se Se Ta Ta Ta Ta Se Se Se Se Se Se Ta Ta Ta Ta Se Se Se", "substrate_atoms": 72, "positions_from_the_learned_potential_A": [[-3.94, 9.75, 7.06], [-3.94, 6.97, 7.06], [-1.97, 8.36, 7.06], [-1.97, 5.57, 7.06], [-1.97, 6.97, 9.03], [-1.97, 9.75, 9.03], [-3.94, 5.57, 9.03], [-3.94, 8.36, 9.03], [-3.94, 9.75, 11.0], [-3.94, 6.97, 11.0], [-1.97, 8.36, 11.0], [-1.97, 5.57, 11.0], [-1.97, 6.97, 12.97], [-1.97, 9.75, 12.97], [-3.94, 5.57, 12.97], [-3.94, 8.36, 12.97], [-3.94, 9.75, 14.94], [-3.94, 6.97, 14.94], [-1.97, 8.36, 14.94], [-1.97, 5.57, 14.94], [-1.97, 6.97, 16.91], [-1.97, 9.75, 16.91], [-3.94, 5.57, 16.91], [-3.94, 8.36, 16.91], [-0.0, 4.18, 7.06], [-0.0, 1.39, 7.06], [1.97, 2.79, 7.06], [-5.91, 5.57, 7.06], [-5.91, 6.97, 9.03], [1.97, 4.18, 9.03], [-0.0, 0.0, 9.03], [-0.0, 2.79, 9.03], [-0.0, 4.18, 11.0], [-0.0, 1.39, 11.0], [1.97, 2.79, 11.0], [-5.91, 5.57, 11.0], [-5.91, 6.97, 12.97], [1.97, 4.18, 12.97], [-0.0, 0.0, 12.97], [-0.0, 2.79, 12.97], [0.0, 4.18, 14.94], [-0.0, 1.39, 14.94], [1.97, 2.79, 14.94], [-5.91, 5.57, 14.94], [-5.91, 6.97, 16.91], [1.97, 4.18, 16.91], [0.0, 0.0, 16.91], [-0.0, 2.79, 16.91], [-3.94, 4.18, 7.06], [-0.0, 6.97, 7.06], [-1.97, 2.79, 7.06], [1.97, 5.57, 7.06], [-1.97, 1.39, 9.03], [-1.97, 4.18, 9.03], [-0.0, 5.57, 9.03], [-0.0, 8.36, 9.03], [-3.94, 4.18, 11.0], [-0.0, 6.97, 11.0], [-1.97, 2.79, 11.0], [1.97, 5.57, 11.0], [1.97, 6.97, 12.97], [-1.97, 4.18, 12.97], [-0.0, 5.57, 12.97], [-3.94, 2.79, 12.97], [-3.94, 4.18, 14.94], [-0.0, 6.97, 14.94], [-1.97, 2.79, 14.94], [1.97, 5.57, 14.94], [1.97, 6.97, 16.91], [-1.97, 4.18, 16.91], [-0.0, 5.57, 16.91], [-0.0, 8.36, 16.91], [3.0, 5.97, 28.69], [-2.52, 3.6, 28.78], [-1.93, 9.45, 28.36], [-6.36, 6.32, 27.82], [-1.0, 2.52, 27.05], [-0.03, 8.11, 26.94], [-2.54, 9.88, 25.8], [0.84, 1.22, 25.45], [1.5, 7.03, 25.25], [-3.91, 4.59, 25.12], [-2.62, 9.93, 22.87], [-0.22, 1.96, 22.76], [0.41, 7.81, 22.34], [-4.07, 4.69, 21.93], [-6.62, 6.33, 21.08], [2.27, 6.48, 20.97], [-0.3, 8.24, 19.86], [-4.78, 5.15, 19.4], [3.74, 5.46, 19.2], [-1.62, 2.98, 19.32], [1.03, 3.18, 28.69], [-0.55, 6.39, 28.78], [-3.9, 6.67, 28.36], [-4.39, 9.11, 27.82], [0.97, 5.31, 27.05], [-2.01, 5.33, 26.94], [-4.51, 7.1, 25.8], [2.81, 4.01, 25.45], [-0.47, 4.24, 25.25], [-1.94, 7.37, 25.12], [-4.61, 7.16, 22.79], [1.7, 4.77, 22.75], [-1.59, 5.01, 22.29], [-2.07, 7.47, 22.01], [-4.53, 9.36, 21.1], [0.28, 3.66, 20.98], [-2.24, 5.51, 19.79], [-2.81, 7.99, 19.62], [-6.03, 8.17, 19.37], [0.32, 5.71, 19.25]], "relaxed_positions_A": [[-3.94, 9.75, 7.06], [-3.94, 6.97, 7.06], [-1.97, 8.36, 7.06], [-1.97, 5.57, 7.06], [-1.97, 6.97, 9.03], [-1.97, 9.75, 9.03], [-3.94, 5.57, 9.03], [-3.94, 8.36, 9.03], [-3.94, 9.75, 11.0], [-3.94, 6.97, 11.0], [-1.97, 8.36, 11.0], [-1.97, 5.57, 11.0], [-1.97, 6.96, 12.99], [-1.97, 9.75, 12.98], [-3.94, 5.57, 12.96], [-3.94, 8.35, 12.97], [-3.94, 9.78, 14.92], [-3.94, 6.91, 14.96], [-1.97, 8.34, 14.95], [-1.97, 5.58, 15.01], [-1.97, 7.04, 17.01], [-1.98, 9.68, 16.89], [-3.93, 5.53, 17.12], [-3.95, 8.34, 16.71], [0.0, 4.18, 7.06], [0.0, 1.39, 7.06], [1.97, 2.79, 7.06], [-5.91, 5.57, 7.06], [-5.91, 6.97, 9.03], [1.97, 4.18, 9.03], [0.0, 0.0, 9.03], [0.0, 2.79, 9.03], [0.0, 4.18, 11.0], [0.0, 1.39, 11.0], [1.97, 2.79, 11.0], [-5.91, 5.57, 11.0], [-5.91, 6.96, 12.98], [1.97, 4.18, 12.98], [0.0, -0.01, 12.94], [0.0, 2.79, 12.97], [0.01, 4.23, 14.94], [0.0, 1.35, 14.91], [1.98, 2.8, 14.93], [-5.91, 5.56, 14.99], [-5.93, 7.05, 16.92], [1.96, 4.16, 16.95], [0.01, 0.01, 16.99], [0.02, 2.74, 16.67], [-3.94, 4.18, 7.06], [0.0, 6.97, 7.06], [-1.97, 2.79, 7.06], [1.97, 5.57, 7.06], [-1.97, 1.39, 9.03], [-1.97, 4.18, 9.03], [0.0, 5.57, 9.03], [0.0, 8.36, 9.03], [-3.94, 4.18, 11.0], [0.0, 6.97, 11.0], [-1.97, 2.79, 11.0], [1.97, 5.57, 11.0], [1.97, 6.96, 12.97], [-1.97, 4.19, 12.98], [0.0, 5.58, 12.96], [-3.94, 2.79, 12.98], [-3.94, 4.21, 14.95], [0.01, 6.96, 14.94], [-1.97, 2.8, 14.92], [1.97, 5.58, 14.98], [1.98, 7.08, 16.95], [-1.94, 4.12, 16.96], [-0.01, 5.66, 16.99], [0.01, 8.38, 16.79], [2.71, 4.78, 28.75], [-2.81, 2.42, 28.83], [-2.22, 8.27, 28.42], [-6.65, 5.13, 27.88], [-1.3, 1.34, 27.1], [-0.33, 6.93, 27.0], [-2.83, 8.7, 25.86], [0.55, 0.04, 25.51], [1.21, 5.84, 25.31], [-4.21, 3.4, 25.18], [-2.94, 8.77, 22.86], [-0.52, 0.82, 22.77], [0.05, 6.66, 22.37], [-4.4, 3.54, 21.94], [-7.0, 5.16, 21.04], [1.93, 5.35, 21.01], [-0.55, 7.15, 19.87], [-5.13, 4.02, 19.41], [3.27, 4.34, 19.15], [-1.94, 1.81, 19.3], [0.74, 1.99, 28.75], [-0.84, 5.2, 28.83], [-4.19, 5.48, 28.42], [-4.68, 7.92, 27.88], [0.67, 4.12, 27.1], [-2.3, 4.14, 27.0], [-4.8, 5.91, 25.86], [2.52, 2.82, 25.51], [-0.76, 3.05, 25.31], [-2.24, 6.19, 25.18], [-4.94, 6.02, 22.76], [1.43, 3.57, 22.75], [-1.92, 3.86, 22.33], [-2.43, 6.3, 21.93], [-4.81, 8.23, 21.04], [-0.02, 2.51, 20.93], [-2.62, 4.33, 19.86], [-3.07, 6.84, 19.41], [-6.32, 7.0, 19.3], [-0.05, 4.61, 19.26]], "largest_force_eV_per_A": 0.059}, "run_times": ["structure search with the learned potential PET-MAD and D3 (112 atoms): 133 s on 16 vCPUs (AMD EPYC).", "r²SCAN+rVV10 relaxation of a slab in our DFT code, 4 runs (40 to 112 atoms): 72 to 3,893 s each on 16 vCPUs (AMD EPYC).", "r²SCAN+rVV10 single point of a slab in our DFT code (112 atoms): 558 s on 60 vCPUs (AMD EPYC).", "r²SCAN+rVV10 single point of a slab in our DFT code, 2 runs (40 to 72 atoms): 39 to 186 s each on 16 vCPUs (AMD EPYC)."]}